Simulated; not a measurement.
{"formula": "ScV(PO4)2", "space_group": "C2/m", "property": "band gap", "method": {"name": "HSE06, without phonons or spin–orbit coupling", "program": "dft", "known_error": "In our tests on seven magnetic oxides of Ti or V, HSE06's gap was 0.9 to 2.2 eV wider than the measured one."}, "notes": ["Whether the gap is direct is judged in the zone of the magnetic cell, which is twice as large as the crystal's primitive cell and folds its bands.", "Excitations within a partly filled d shell can absorb light far below this gap.", "The remaining notes are on the crystal's structure and ground state.", "r²SCAN+U can choose the wrong magnetic order, or give one to a crystal that really has none."], "structure": {"cell": {"a": 7.895, "b": 5.27, "c": 6.491, "beta": 90.73}, "sites": [["Sc", "2a", 0, 0, 0], ["V", "2c", 0, 0, 0.5], ["P", "4i", 0.3519, 0, 0.7425], ["O", "4i", 0.2413, 0, 0.5491], ["O", "4i", 0.2523, 0, 0.9401], ["O", "8j", 0.0338, 0.2577, 0.2588]], "relaxed_in": "r²SCAN+U (U = 1 eV on V)", "starting_structure": "a calculated one from the Alexandria database"}, "values": {"band_gap_eV": 3.44, "gap_type": "indirect", "least_direct_gap_eV": 3.47, "sizes_of_the_largest_moments_within_atomic_spheres_μB": {"V": 1.53}}, "ground_state": {"method": "r²SCAN+U", "program": "dft", "energy_above_hull_meV_per_atom": 31, "band_gap_eV": 1.74, "magnetic_order": "antiferromagnetic"}, "run_times": {"this_property": ["HSE06 single point with band energies (24 atoms, 32 k-points, bands at 2 k-points, spin-polarised): 2.1 min on 16 vCPUs (AMD EPYC)."]}}